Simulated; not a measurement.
{"formula": "Li3Mn2NpSe6", "space_group": "C2/m", "property": "band gap", "method": {"name": "HSE06, without phonons or spin–orbit coupling", "program": "dft"}, "notes": ["HSE06 exaggerates a metal's splitting of the spins, and can make a half-metal of one that really has no such gap, or no moments.", "The calculation keeps the crystal's symmetry, so it could miss a gap that needs orbitals or charges to order, or atoms to pair.", "The remaining notes are on the crystal's structure and ground state.", "A partly filled 5f shell has several states in r²SCAN, and a calculation can end in one that is up to 0.1 eV per atom above the lowest, with another gap and another ranking of the magnetic orders.", "The ground state's moments on neptunium are the spins alone, without the orbital moments that spin–orbit coupling brings. The real moments on neptunium, and their order, may be quite different, or they may vanish.", "Without a U, r²SCAN can turn an insulating sulfide or selenide with moments into a metal, as r²SCAN did GaV₄S₈ in our tests, though most such metals had no gap in HSE06 either.", "r²SCAN can give a metal moments that are too large, or that the real one lacks, and can choose the wrong order."], "caution": "Some of these results are doubtful; see the notes after them.", "structure": {"cell": {"a": 6.678, "b": 11.601, "c": 6.818, "beta": 109}, "sites": [["Li", "2a", 0, 0, 0], ["Li", "4g", 0, 0.3342, 0], ["Mn", "4h", 0, 0.1667, 0.5], ["Np", "2d", 0, 0.5, 0.5], ["Se", "4i", 0.2328, 0, 0.7436], ["Se", "8j", 0.2434, 0.1745, 0.2583]], "relaxed_in": "r²SCAN", "starting_structure": "a calculated one from the Alexandria database"}, "values": {"band_gap_eV": 0.0, "gap_of_one_spin_eV": 2.9}, "ground_state": {"method": "r²SCAN", "program": "dft", "energy_above_hull_meV_per_atom": 3, "band_gap_eV": 0.0, "band_gap_with_spin_orbit_eV": 0.0, "magnetic_order": "ferromagnetic"}, "notes_on_the_results": {"notes": ["It is a half-metal in HSE06: the minority spin has a gap of 2.90 eV, with the Fermi level about 0.7 eV above the gap's lower edge.", "In r²SCAN it is a half-metal too.", "The remaining notes are on the crystal's structure and ground state.", "The ground state's Fermi level lies about 0.3 eV below a gap of about 0.5 eV, with 1 hole between them for every 12 atoms. r²SCAN puts the filled 5f levels of neptunium too high and the empty ones too low, which can close a gap, and then makes its magnetic order unreliable."], "on_the_method": {"known_error": "In our tests HSE06 and r²SCAN disagreed on which magnets are half-metals, as on Co₂MnSi and Co₂FeSi, and we have no test of one spin's gap against measurement."}}, "run_times": {"this_property": ["HSE06 single point with band energies (12 atoms, 4×4×4 k-mesh, bands at 11 k-points, spin-polarised): 37 min on 16 vCPUs (Intel Xeon).", "PBEsol+U single point, 3 runs (12 atoms, 12 k-points, spin-polarised): 9 s to 1.9 min each on 4 vCPUs (Intel Xeon), summing to 2.4 min.", "PBEsol+U search for the lowest filling of the orbitals (12 atoms, 12 k-points, spin-polarised, light settings): 2.4 min on 4 vCPUs (Intel Xeon).", "HSE06 single point with band energies, with its SCF unconverged, 2 runs (12 atoms, 4×4×4 k-mesh, bands at 11 k-points, spin-polarised): 4.5 to 6.7 min each on 16 vCPUs (Intel Xeon).", "Together these used 13 vCPU-hours."]}}